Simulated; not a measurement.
{"subject": "2H-MoTe₂ with Ta on 4.17% of the Mo sites (5.4×10²⁰ cm⁻³)", "series": ["Dopants on 4.17% of the Mo sites of 2H-MoTe₂ (5.4×10²⁰ cm⁻³)", "Ta on Mo in 2H-MoTe₂"], "host": {"name": "2H-MoTe₂", "space_group": "P6_3/mmc", "conventional_vectors_ang": {"a": [3.542, 0.0, 0.0], "b": [-1.771, 3.068, 0.0], "c": [0.0, 0.0, 14.181]}, "about": "Its lattice was relaxed beforehand in our DFT code, with r²SCAN+rVV10. It's the bulk layered crystal, and not a monolayer. Where the cell has several layers, only one holds a dopant.", "conduction_edge_at": "0.58 of the way from Γ to K", "valence_edge_at": "Γ"}, "cell": {"about": "One neutral dopant in a periodic cell with the undoped lattice, so the dopants form an ordered array, all of them substitutional, with no pairs, clusters or compensating defects. It doesn't show whether so much can be dissolved, or how much of it would be active in a real sample. In particular, one neutral dopant can't form a negative DX centre by taking another's electron.", "formula": "Mo23Te48Ta", "nearest_dopants_apart_ang": 12.3, "vectors_ang": [[0.0, 12.271, 0.0], [-10.627, 6.135, 0.0], [0.0, 0.0, 14.181]]}, "structure": {"method": "r²SCAN+rVV10 in VASP 6.6.1 (our patched build), on a k-mesh of 3×3×3, through Γ, with our own optimiser. PBEsol first relaxed 6 starts with no symmetry in a cell of 72 atoms: the dopant on its site, with its neighbours moved out or in, with a bond broken in either of two ways, and shaken. r²SCAN+rVV10 then relaxed the lowest few there, each with the symmetry that it nearly had, and the best once more with no symmetry and a bond stretched. A form with less symmetry is taken only if it's lower by about 0.03 eV. In r²SCAN+rVV10, a dopant whose valence differs from the replaced atom's began with a moment, and unless one is given lost it, or was lower without it. A hybrid's own relaxation, which wasn't run, might trap a carrier that this leaves free.", "site": "Mo site, beside 6 Te", "point_group": "-6m2", "keeps_the_site's_symmetry": true, "dopant's_move_ang": 0.0, "bonds_ang": ["Te 2.763", "Te 2.763", "Te 2.763", "Te 2.763", "Te 2.763", "Te 2.763"], "the_replaced_atom's_bonds_ang": ["Te 2.722", "Te 2.722", "Te 2.722", "Te 2.722", "Te 2.722", "Te 2.722"], "atoms_near_the_dopant_ang": ["Ta 0.000 0.000 0.000", "Te 0.000 2.085 1.813", "Te 0.000 2.085 -1.813", "Te -1.806 -1.043 1.813", "Te -1.806 -1.043 -1.813", "Te 1.806 -1.042 1.813", "Te 1.806 -1.042 -1.813", "Mo -1.777 3.096 0.000", "Mo 3.570 -0.009 0.000", "Mo 1.777 3.096 0.000", "Mo -1.793 -3.087 0.000", "Mo -3.570 -0.010 0.000", "Mo 1.793 -3.087 0.000"]}, "lattice_strain": {"method": "r²SCAN+rVV10 in VASP 6.6.1 (our patched build): the doped cell's stress, less the undoped cell's and corrected for the plane waves' cutoff and the forces left on its atoms, over the host's stiffness. This is the strain that would free the cell, to first order, averaged over the dopant's orientations. It includes the free carriers' own effect. The bands below are at the undoped lattice, and the gap's further change is the undoped host's under this strain, in r²SCAN+rVV10.", "known_error": "Against measured lattices, for 17 dopants in Si, Ge, diamond, GaAs, GaSb and two oxides, the median error in the strain over the dopants' density was 0.25 Å³, or 9%, with every sign right, which passed our check. In those oxides, Nb's in SrTiO₃ was 1% too large, and Sn's in In₂O₃ 37% too small. It has no layered host. ", "mean_linear_strain_percent": -0.001, "by_axis_percent": {"across c": 0.273, "along c": -0.55}, "linear_strain_over_the_dopants'_density_ang3": -0.03, "gap's_further_change_eV": -0.036}, "bands": {"method": "Each method is a self-consistent run in VASP 6.6.1 (our patched build) on the structure above, with a Gaussian smearing of 0.08 eV and no spin–orbit coupling. Our own script unfolds its orbitals by projecting them on the host's Bloch states. A doped cell's band edge is where most of the weight of the host's edge state has gone, so the dopant's own states may lie in the gap beyond it. Where the dopant splits degenerate states, an edge or valley is the mean of those that fold onto one k-point of the cell. Changes are from the same cell with no dopant, and an edge's own shift is against the mean potential at the cores of the host's atoms beyond the dopant's neighbours. A share on an atom is that of the weight within all the atoms' spheres. Carriers count as free where over half of their orbital (or 35%, if that gives a whole number of them) lies on the host's few states nearest the edge, or nearly all on its nearest dozen, and the edge itself holds some. Two filled orbitals that share one such state evenly count as one. The plane waves reach 330 eV, with the PAW files Mo_sv, Ta_pv and Te_GW. The undoped host's Fermi surface for that many carriers comes from fine k-meshes of its primitive cell, in the same method, at 0 K, and gives the rigid bands' values. The unfolded band's shift and slope at 2 pairs of k-points then give the values with the dopant, and those with the same carriers in a uniform background in its place. Those points lie away from the array's Bragg planes, on HSE06's surface for the nearest of 0.5, 1, 2 or 3 carriers in the cell. An ordered array also slows an orbital just by mixing in the host's states that it folds nearby, as a random alloy wouldn't. So the slope is divided by that which the same mixture of up to 14 of the nearest would have in the rigid bands. The Fermi level and the edges keep the array's repulsion between those states, except among nearly level ones, whose mean is taken. The optical mass is ne²/ε₀ωp², with ωp unscreened, so a measured plasma edge lies lower by about √ε∞. It has no enhancement by phonons. None of these functionals has the carriers' dynamical screening, which narrows a real doped crystal's gap, and only the hybrid has part of their exchange. The absorption edge is the lowest vertical transition that the carriers don't block, whether or not it's allowed, with no excitons or band tails. The band that holds no carriers is taken to shift as its edge does.", "known_error": "The masses missed our check against measured plasma energies: for 10 pairs of host and dopant, HSE06's median error was 32%, and the meta-GGAs' 19 to 34%. In HSE06, Mo in In₂O₃ got no mass, and counts as a miss. P in Ge was within 1%, Sn in In₂O₃ about 10% too light, C in GaAs 45% too heavy, and Nb in SrTiO₃ 65% too light. Two labs' masses for Al in ZnO themselves differ by a factor of 1.8. The rise of the absorption edge, or of the Fermi level over the valence edge, missed our check: for 10 donors in oxides and GaN, HSE06's was always above the measured one, by a median of 0.24 eV, or 82%, and the meta-GGAs' by 0.23 to 0.29 eV. It had the right order in 39 of the 41 pairs of one lab's samples that differ by over 0.05 eV. The gap's narrowing by carriers missed our check: for Si in β-Ga₂O₃ and Zn in GaAs, HSE06 gave only about 12% of that inferred from measurements, and the meta-GGAs about 5%. In our tests on F in ZnO and Al in Si, a cutoff of 620 eV with finer grids moved the meta-GGAs' change of gap, Fermi level and mass by at most 1%. For Al in 54 atoms of Si, a finer k-mesh moved HSE06's by 3%, 1% and under 1%. The array's shape matters. For 147 dopants in two shapes of cell, scaled to one concentration, r²SCAN's change of gap differed by a median of 0.012 eV (28% of it), and for one in ten by over 0.04 eV, or more than its own size. Between two shapes of cell, for 120 donors and acceptors in r²SCAN, the dopant's effect on the Fermi level differed by a median of 0.006 eV (2% of its depth), and for one in ten by over 0.04 eV (9%). Its effect on the mass differed by under 4% of the mass for nine in ten. ", "HSE06, a screened hybrid": {"k_mesh": "2×2×2, shifted off Γ", "spin": "It was run without spin.", "outcome": "Each dopant gives 1 free hole to the host's valence band, or 5.4×10²⁰ cm⁻³.", "undoped_gap_eV": 1.18, "gap_change_eV": -0.037, "conduction_edge": {"shift_eV": 0.026, "weight_kept_percent": 97, "on_the_dopant_percent": 0.7, "split_between": [{"shift_eV": 0.019, "weight_percent": 89}, {"shift_eV": 0.095, "weight_percent": 8}]}, "valence_edge": {"shift_eV": 0.064, "weight_kept_percent": 97, "on_the_dopant_percent": 2.4}, "next_valleys": [{"band": "conduction", "at": "K", "from_the_edge_when_undoped_eV": 0.176, "change_eV": 0.009}, {"band": "valence", "at": "K", "from_the_edge_when_undoped_eV": 0.052, "change_eV": -0.037}], "free_holes": {"with_the_dopant": {"fermi_level_below_the_valence_edge_eV": 0.122, "fermi_level_below_the_conduction_edge_eV": 1.264, "optical_mass_in_electron_masses": 1.17, "unscreened_plasma_energy_eV": 0.798}, "undoped_in_a_uniform_background": {"gap_change_eV": -0.024, "fermi_level_below_the_valence_edge_eV": 0.146, "optical_mass_in_electron_masses": 1.06, "unscreened_plasma_energy_eV": 0.839}, "undoped_with_rigid_bands": {"fermi_level_below_the_valence_edge_eV": 0.141, "optical_mass_in_electron_masses": 1.1, "optical_mass_by_axis": {"across c": 0.908, "along c": 1.88}, "unscreened_plasma_energy_eV": 0.825, "states_at_the_fermi_level_per_eV_cm3": 7.6e+21}}, "band_at_the_fermi_surface": {"slope_over_the_undoped_band's": 0.94, "at_each_pair_of_k_points": [0.95, 0.93], "with_only_the_seven_nearest_put_down_to_the_array": 0.91, "with_the_array's_own_slowing": 0.85, "weight_kept_percent": 76, "on_the_dopant_percent": 4.6, "mostly_in_its_shell": "d", "on_the_replaced_atom_when_undoped_percent": 2.9}}, "r²SCAN, a meta-GGA": {"k_mesh": "5×5×5, through Γ", "spin": "It was run without spin.", "outcome": "Each dopant gives 1 free hole to the host's valence band, or 5.4×10²⁰ cm⁻³.", "undoped_gap_eV": 0.878, "gap_change_eV": -0.016, "conduction_edge": {"shift_eV": 0.026, "weight_kept_percent": 97, "on_the_dopant_percent": 0.7}, "valence_edge": {"shift_eV": 0.042, "weight_kept_percent": 96, "on_the_dopant_percent": 2.6}, "next_valleys": [{"band": "conduction", "at": "K", "from_the_edge_when_undoped_eV": 0.139, "change_eV": 0.013}, {"band": "valence", "at": "K", "from_the_edge_when_undoped_eV": 0.071, "change_eV": -0.037}], "free_holes": {"with_the_dopant": {"fermi_level_below_the_conduction_edge_eV": 0.976, "optical_mass_in_electron_masses": 1.34, "unscreened_plasma_energy_eV": 0.746}, "undoped_in_a_uniform_background": {"gap_change_eV": 0.005, "fermi_level_below_the_valence_edge_eV": 0.138, "optical_mass_in_electron_masses": 1.22, "unscreened_plasma_energy_eV": 0.782}, "undoped_with_rigid_bands": {"fermi_level_below_the_valence_edge_eV": 0.139, "optical_mass_in_electron_masses": 1.21, "optical_mass_by_axis": {"across c": 1.04, "along c": 1.85}, "unscreened_plasma_energy_eV": 0.784, "states_at_the_fermi_level_per_eV_cm3": 8e+21}, "rigid_bands'_change_with_spin_orbit_coupling": {"fermi_level's_depth_eV": -0.018, "optical_mass_percent": -1}}, "band_at_the_fermi_surface": {"slope_over_the_undoped_band's": 0.91, "at_each_pair_of_k_points": [0.92, 0.9], "with_only_the_seven_nearest_put_down_to_the_array": 0.87, "with_the_array's_own_slowing": 0.8, "weight_kept_percent": 78, "on_the_dopant_percent": 4.8, "mostly_in_its_shell": "d", "on_the_replaced_atom_when_undoped_percent": 2.9}}, "TASK, a meta-GGA made for band gaps": {"k_mesh": "5×5×5, through Γ", "spin": "It was run without spin.", "outcome": "Each dopant gives 1 free hole to the host's valence band, or 5.4×10²⁰ cm⁻³.", "undoped_gap_eV": 1.085, "gap_change_eV": -0.024, "conduction_edge": {"shift_eV": 0.024, "weight_kept_percent": 97, "on_the_dopant_percent": 0.6}, "valence_edge": {"shift_eV": 0.048, "weight_kept_percent": 96, "on_the_dopant_percent": 2.7}, "next_valleys": [{"band": "conduction", "at": "K", "from_the_edge_when_undoped_eV": 0.027, "change_eV": 0.018}, {"band": "valence", "at": "K", "from_the_edge_when_undoped_eV": 0.038, "change_eV": -0.034}], "free_holes": {"with_the_dopant": {"fermi_level_below_the_conduction_edge_eV": 1.164, "optical_mass_in_electron_masses": 1.26, "unscreened_plasma_energy_eV": 0.768}, "undoped_in_a_uniform_background": {"gap_change_eV": 0.003, "fermi_level_below_the_valence_edge_eV": 0.131, "absorption_edge's_rise_eV": 0.1, "optical_mass_in_electron_masses": 1.11, "unscreened_plasma_energy_eV": 0.821}, "undoped_with_rigid_bands": {"fermi_level_below_the_valence_edge_eV": 0.131, "absorption_edge's_rise_eV": 0.097, "optical_mass_in_electron_masses": 1.1, "optical_mass_by_axis": {"across c": 0.923, "along c": 1.81}, "unscreened_plasma_energy_eV": 0.822, "states_at_the_fermi_level_per_eV_cm3": 7.9e+21}}, "band_at_the_fermi_surface": {"slope_over_the_undoped_band's": 0.87, "at_each_pair_of_k_points": [0.88, 0.87], "with_only_the_seven_nearest_put_down_to_the_array": 0.83, "with_the_array's_own_slowing": 0.78, "weight_kept_percent": 69, "on_the_dopant_percent": 5.7, "mostly_in_its_shell": "d", "on_the_replaced_atom_when_undoped_percent": 3.0}, "notes": ["The mass with the dopant is rough, and may change much with the cell, since the band keeps only 69% of its weight at the sampled k-points.", "It's given no absorption edge with the dopant, since the conduction band wasn't followed at that transition's k-point."]}, "LAK, a meta-GGA made for gaps and bonding": {"k_mesh": "5×5×5, through Γ", "spin": "It was run without spin.", "outcome": "Each dopant gives 1 free hole to the host's valence band, or 5.4×10²⁰ cm⁻³.", "undoped_gap_eV": 0.942, "gap_change_eV": -0.018, "conduction_edge": {"shift_eV": 0.026, "weight_kept_percent": 97, "on_the_dopant_percent": 0.7}, "valence_edge": {"shift_eV": 0.045, "weight_kept_percent": 96, "on_the_dopant_percent": 2.5}, "next_valleys": [{"band": "conduction", "at": "K", "from_the_edge_when_undoped_eV": 0.172, "change_eV": 0.012}, {"band": "valence", "at": "K", "from_the_edge_when_undoped_eV": 0.025, "change_eV": -0.029}], "free_holes": {"with_the_dopant": {"fermi_level_below_the_conduction_edge_eV": 1.021, "optical_mass_in_electron_masses": 1.3, "unscreened_plasma_energy_eV": 0.758}, "undoped_in_a_uniform_background": {"gap_change_eV": -0.001, "fermi_level_below_the_valence_edge_eV": 0.121, "optical_mass_in_electron_masses": 1.16, "unscreened_plasma_energy_eV": 0.802}, "undoped_with_rigid_bands": {"fermi_level_below_the_valence_edge_eV": 0.121, "optical_mass_in_electron_masses": 1.16, "optical_mass_by_axis": {"across c": 0.983, "along c": 1.8}, "unscreened_plasma_energy_eV": 0.802, "states_at_the_fermi_level_per_eV_cm3": 8.1e+21}}, "band_at_the_fermi_surface": {"slope_over_the_undoped_band's": 0.89, "at_each_pair_of_k_points": [0.9, 0.89], "with_only_the_seven_nearest_put_down_to_the_array": 0.86, "with_the_array's_own_slowing": 0.79, "weight_kept_percent": 71, "on_the_dopant_percent": 5.0, "mostly_in_its_shell": "d", "on_the_replaced_atom_when_undoped_percent": 2.9}}}, "run_times": ["PBEsol relaxation of a doped cell in VASP, 6 runs (72 atoms): 772 to 1,852 s each on 16 vCPUs (AMD EPYC, Intel Xeon).", "r²SCAN+rVV10 relaxation of a doped cell in VASP, 2 runs (72 atoms): 1,416 to 3,960 s each on 32 vCPUs (AMD EPYC).", "r²SCAN bands of the doped cell in VASP (72 atoms): 1,588 s on 32 vCPUs (AMD EPYC).", "r²SCAN+rVV10 stress of the doped cell in VASP (72 atoms): 5,061 s on 32 vCPUs (AMD EPYC).", "r²SCAN+rVV10 stress of the undoped cell in VASP (72 atoms): 1,830 s on 32 vCPUs (AMD EPYC).", "r²SCAN bands of the undoped cell in VASP (72 atoms): 2,181 s on 32 vCPUs (Intel Xeon).", "r²SCAN bands of the undoped cell with carriers in a uniform background in VASP (72 atoms): 1,141 s on 32 vCPUs (Intel Xeon).", "TASK bands of the doped cell in VASP (72 atoms): 1,894 s on 32 vCPUs (AMD EPYC).", "TASK bands of the undoped cell in VASP (72 atoms): 1,296 s on 32 vCPUs (AMD EPYC).", "TASK bands of the undoped cell with carriers in a uniform background in VASP (72 atoms): 1,469 s on 32 vCPUs (AMD EPYC).", "LAK bands of the doped cell in VASP (72 atoms): 1,568 s on 32 vCPUs (AMD EPYC).", "LAK bands of the undoped cell in VASP (72 atoms): 1,200 s on 32 vCPUs (Intel Xeon).", "LAK bands of the undoped cell with carriers in a uniform background in VASP (72 atoms): 2,209 s on 32 vCPUs (Intel Xeon).", "HSE06 bands of the doped cell in VASP (72 atoms): 6,400 s on 32 vCPUs (AMD EPYC).", "HSE06 bands of the undoped cell in VASP (72 atoms): 7,781 s on 32 vCPUs (AMD EPYC).", "HSE06 bands of the undoped cell with carriers in a uniform background in VASP (72 atoms): 6,220 s on 32 vCPUs (Intel Xeon)."]}